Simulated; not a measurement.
{"formula": "Ta3VRu2", "space_group": "P4/mmm", "property": "plasma frequency and Fermi velocity", "method": {"name": "r²SCAN", "program": "The DFT code and BoltzTraP2 26.3.1", "known_error": "In our tests on 28 metals, its plasma frequencies missed the measured ones by 13% in the median and were mostly too high, most of all in the magnets Fe and FeSn, at 1.7 and 2.6 times the measured."}, "notes": ["BoltzTraP2 interpolated the bands from 1320 irreducible k-points. The sums over the Fermi surface are at 300 K, without spin–orbit coupling. The plasma frequency is Drude's, unscreened. All electrons are taken to have one mean free path λ, which isn't calculated. Correlations that make electrons heavier are left out."], "caution": "The crystal's structure or ground state is in some doubt; see the notes after the results.", "structure": {"cell": {"a": 3.139, "c": 9.513}, "sites": [["Ta", "1a", 0, 0, 0], ["Ta", "2g", 0, 0, 0.3403], ["V", "1d", 0.5, 0.5, 0.5], ["Ru", "2h", 0.5, 0.5, 0.1626]], "relaxed_in": "r²SCAN", "starting_structure": "a calculated one from the Alexandria database"}, "values": {"plasma_frequency_eV": 3.68, "rms_fermi_velocity_1e5_m_per_s": 4.23, "resistivity_times_mean_free_path_1e-16_ohm_m2": 16.8, "lowest_plasma_frequency_eV": 2.79, "highest_plasma_frequency_eV": 4.05, "resistivity_times_mean_free_path_along_best_axis_1e-16_ohm_m2": 13.8, "resistivity_times_mean_free_path_along_worst_axis_1e-16_ohm_m2": 29.7}, "ground_state": {"method": "r²SCAN", "program": "dft", "energy_above_hull_meV_per_atom": 31, "magnetic_order": "none"}, "notes_on_the_results": {"notes": ["The plasma frequency is 4.05 eV in the ab plane and 2.79 along c, with a root mean square of 3.68. On their own k-mesh, these sums have 0.45 states per eV and atom at the Fermi level.", "The resistivity times λ is 13.8 × 10⁻¹⁶ Ω m² in the ab plane and 29.7 along c, with a harmonic mean of 16.8.", "The remaining notes are on the crystal's structure and ground state.", "The crystal lies 31 meV per atom above another structure of this formula, one from our own calculations in space group Cmmm."]}, "run_times": {"this_property": ["r²SCAN single point with band energies, 5 runs (6 atoms, 486 k-points): from 7 s (bands at 90 k-points) to 19 s (bands at 320 k-points) on 4 vCPUs (AMD EPYC), summing to 67 s.", "r²SCAN single point with band energies, 2 runs (6 atoms, 486 k-points): 14 s (bands at 1,320 k-points) and 18 s (bands at 528 k-points) on 16 vCPUs (Intel Xeon).", "BoltzTraP2, band interpolation and Boltzmann transport, 4 runs (6 atoms): from 6 s (6 bands, 90 irreducible k-points) to 22 s (8 bands, 1,320 irreducible k-points) on 4 vCPUs (AMD EPYC), summing to 41 s.", "Together these used 16 vCPU-minutes."]}}